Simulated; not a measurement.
{"formula": "Y2PdTe3", "space_group": "Pnma", "property": "effective masses", "method": {"name": "r²SCAN+rVV10 without spin–orbit coupling or phonons, as the bare bands' conductivity masses, averaged over each edge's carriers at 300 K", "program": "The DFT code and BoltzTraP2 26.3.1", "known_error": "In our tests against HSE06 with spin–orbit coupling, r²SCAN's mean masses were 8% off for the electrons of 12 semiconductors and 13% off for the holes of nine, which were mostly too light."}, "notes": ["A carrier's mass is the harmonic mean over directions.", "The distance to the next band is the least at one k-point, among the states within 0.1 eV of the edge.", "Spin–orbit coupling on its heavy atoms can change the masses markedly.", "Coordinates of k are in the reciprocal axes of the conventional cell.", "The remaining notes are on the crystal's structure and ground state.", "Without spin–orbit coupling, a narrow gap in r²SCAN+rVV10 of a compound of Sb, Te, Hg or Tl can be too wide as well as too narrow."], "caution": "The crystal's structure or ground state is in some doubt; see the notes after the results.", "structure": {"cell": {"a": 12.385, "b": 4.303, "c": 11.941}, "sites": [["Y", "4c", 0.034, 0.25, 0.1882], ["Y", "4c", 0.2039, 0.25, 0.4843], ["Pd", "4c", 0.2934, 0.25, 0.7415], ["Te", "4c", 0.1142, 0.25, 0.9379], ["Te", "4c", 0.3074, 0.25, 0.1755], ["Te", "4c", 0.4574, 0.25, 0.8805]], "relaxed_in": "r²SCAN+rVV10", "starting_structure": "a calculated one from the Alexandria database"}, "values": {"electron_mass_mₑ": 0.64, "electron_masses_by_direction_mₑ": {"along c": 0.48, "along b": 0.72, "along a": 0.81}, "electron_density_of_states_mass_mₑ": 0.96, "effective_density_of_conduction_states_at_300_K_per_cm3": 2.4e+19, "conduction_bottom_at": "near k = (0, 0, 0.36)", "distance_to_the_next_conduction_band_eV": 0.0, "hole_mass_mₑ": 0.53, "hole_masses_by_direction_mₑ": {"along b": 0.27, "along a": 0.56, "along c": 6.7}, "hole_density_of_states_mass_mₑ": 1.1, "effective_density_of_valence_states_at_300_K_per_cm3": 3.1e+19, "valence_top_at": "Γ", "distance_to_the_next_valence_band_eV": 0.0}, "ground_state": {"method": "r²SCAN+rVV10", "program": "dft", "energy_above_hull_meV_per_atom": 43, "magnetic_order": "none"}, "notes_on_the_results": {"notes": ["The valence band comes within 0.02 eV of its top at a point near k = (0, 0, 0.36) too.", "The remaining notes are on the crystal's structure and ground state.", "The ground state's band edges weren't searched for again with spin–orbit coupling, so its gap with that may be too wide."]}, "run_times": {"this_property": ["r²SCAN+rVV10 single point with band energies, 7 runs (24 atoms, 40 k-points): from 12 s (bands at 2 k-points) to 93 s (bands at 320 k-points) on 16 vCPUs (AMD EPYC), summing to 5.7 min.", "BoltzTraP2, band interpolation and Boltzmann transport (24 atoms, 8 bands, 500 irreducible k-points): 9 s on 4 vCPUs (AMD EPYC).", "Together these used 92 vCPU-minutes."]}}